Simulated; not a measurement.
{"material": "amorphous SiO₂/largely crystalline HfO₂ with an oxide layer of Rb", "family": "dipole layers between amorphous silica and largely crystalline hafnia", "design": {"dopant": "Rb", "codopant": null, "share": 50}, "added_cations_1e14_per_cm2": {"Rb": 7.26}, "method": "Learned potentials made this structure. NEP89 quenched the two films, and PET-MAD relaxed them, and then, with every mass set to 25 u, melted the middle of the stack at 5000 K, held it at 3200 K for 4.5 ps, cooled it to 1400 K in 9 ps and then to 100 K, and relaxed it. r²SCAN at 500 eV (PAW, Γ point, dipole correction) then relaxed it for up to 12 steps, towards 0.12 eV/Å. Atoms tagged 0 stayed where the potentials put them, and those tagged 2 moved as one body. The undoped stacks' and crystalline oxides' values were calculated beforehand in the DFT code, with the same PAW files. A threshold shift is the vacuum step of a blank, which is the same stack with a layer of HfO₂, less this stack's.", "check_against_measurements": "This method missed its check: for six elements, differences between mean shifts were 0.32 V off, where 0.25 was allowed and predicting no change gives 0.44. That supports a large change's direction, and not its size. The other quantities are unchecked. No measured shift was compared for Rb.", "limits": "There is no silicon channel, gate metal or fixed charge, and the layer was put at the interface by hand. The potentials have no explicit long-range electrostatics. PET-MAD's energies favour large dipoles more than r²SCAN's do, so it probably exaggerates differences between layers. The slab's free faces can set its gap. The melt's height is fixed by an assumed volume for each oxide, which the added thickness mostly repeats.", "note": "This is one small glass. Its step scatters from glass to glass by 0.6 to 1.2 V, depending on the layer, so only the mean of many is a prediction. A state's shares are as the DFT code divides it among the atoms, and another division would give other shares.", "zero_of_the_shifts": "The blank only adds HfO₂ to HfO₂, which should shift nothing, yet its vacuum step lies 0.26 ± 0.05 V from that of the stack with no layer, for an unknown cause. So the zero of these shifts is unsure by about that much, and those from the blank were mostly more negative than the measured ones.", "threshold_shift_of_all_cells_V": {"mean": -2.166, "standard_error": 0.126, "cells": 112, "mean_from_the_stack_with_no_layer": -1.906}, "r2SCAN": {"vacuum_step_hafnia_less_silica_eV": 3.228, "slab_gap_eV": 1.386, "highest_filled_state_shares": {"O": 0.95, "Si": 0.0, "Hf": 0.04, "Rb": 0.0}, "lowest_empty_state_shares": {"O": 0.7, "Si": 0.22, "Hf": 0.0, "Rb": 0.08}, "threshold_shift_V": -4.523, "largest_force_left_eV_per_angstrom": 0.105, "dopants": {"Rb": {"effective_coordination_number": 5.26, "oxygen_bond_angstrom": 2.913, "share_of_its_oxygens_on_Si": 0.62, "share_of_its_oxygens_on_Hf": 0.41}}, "Si_O_Si_bridges": 46, "oxygens_on_one_Si": 4, "O_O_bonds": 0}, "structure_from_the_learned_potentials": {"cell_angstrom": [10.5, 10.5, 29.0], "elements": "O O Si O O O O Si O O O Si O O O Si O Si Si O O O O O O O Si O Si Si O O O Si O O Si O Si O Si O O O O Si O O Si O Si O O O O Si O O Si O O Si Si O O Si Si O Si Si O O O O Hf O O O O O O O O O Hf Hf O Hf Hf O O Hf O Hf O O O Hf O Hf Hf O O O O O O Hf Hf O O O Hf Hf O O Hf O Hf O O Hf O O O Hf O O O O Hf Hf O Hf O O O Hf O O O O Hf Hf O Rb O Rb Rb Rb Rb Rb Rb O Rb O", "tags": "100010011000011001001011001001101010111110011001111100111000010011110011221211122212221211122112112121212221221112121211222212211112221121112121111111111111", "positions_angstrom": [[6.5, 9.103, 9.676], [10.329, 9.98, 5.271], [3.38, 1.358, 5.974], [6.757, 5.049, 8.168], [0.8, 9.174, 9.66], [6.169, 8.656, 5.471], [4.841, 9.188, 7.653], [3.87, 9.381, 11.847], [7.898, 4.413, 12.67], [3.032, 5.545, 5.046], [8.821, 7.913, 5.347], [7.364, 7.682, 6.014], [7.902, 3.769, 6.199], [8.719, 7.666, 10.036], [1.413, 0.462, 11.363], [0.332, 0.782, 6.09], [10.494, 8.426, 7.379], [4.272, 2.093, 8.941], [10.331, 9.633, 8.469], [9.469, 2.91, 8.195], [9.15, 4.728, 10.332], [4.723, 3.605, 8.795], [4.646, 6.186, 9.503], [5.437, 0.911, 9.083], [10.488, 4.592, 6.491], [1.016, 7.548, 5.08], [10.101, 3.681, 9.532], [3.54, 8.05, 5.708], [9.413, 3.357, 6.635], [6.455, 7.859, 12.927], [0.086, 4.38, 12.539], [0.295, 0.471, 7.693], [0.06, 2.607, 10.638], [10.304, 8.426, 5.749], [5.03, 8.689, 12.709], [1.853, 0.997, 5.654], [1.088, 9.407, 11.235], [6.227, 6.439, 12.229], [2.694, 1.424, 11.599], [6.218, 4.337, 10.718], [0.388, 2.758, 12.287], [9.912, 2.078, 5.767], [6.963, 6.157, 5.711], [5.292, 4.17, 13.304], [0.862, 4.575, 8.966], [3.625, 4.202, 5.812], [1.872, 6.428, 7.212], [2.384, 8.645, 11.924], [7.828, 8.529, 9.011], [4.044, 9.472, 10.235], [5.559, 4.946, 9.334], [10.103, 1.836, 13.249], [3.558, 1.579, 7.581], [3.666, 2.724, 5.123], [3.297, 1.952, 10.212], [5.157, 9.783, 9.13], [3.762, 0.445, 12.379], [4.324, 0.111, 5.507], [2.386, 6.914, 5.728], [5.187, 4.408, 6.18], [7.48, 7.823, 7.614], [8.975, 7.992, 11.62], [4.714, 9.126, 6.052], [2.556, 3.998, 7.036], [9.336, 6.587, 12.307], [9.203, 5.013, 11.948], [6.304, 4.788, 12.291], [2.061, 2.67, 12.404], [6.7, 4.818, 6.557], [1.29, 4.928, 7.447], [10.225, 8.966, 11.967], [8.754, 9.867, 8.753], [6.164, 5.685, 23.89], [0.914, 8.439, 22.129], [2.68, 3.258, 18.678], [0.906, 5.712, 21.938], [1.004, 9.847, 18.262], [2.652, 1.876, 20.199], [4.218, 7.332, 18.277], [4.418, 8.441, 22.117], [4.417, 0.466, 21.932], [6.165, 0.435, 23.885], [9.678, 9.718, 20.207], [2.662, 5.687, 23.884], [9.667, 9.559, 22.427], [7.913, 1.722, 23.522], [7.472, 4.62, 18.135], [7.913, 6.971, 23.519], [0.864, 0.818, 19.716], [2.617, 7.034, 20.188], [1.287, 4.686, 18.122], [4.414, 1.724, 23.516], [4.413, 3.19, 22.127], [6.092, 3.186, 18.721], [6.322, 6.963, 19.64], [9.664, 8.124, 23.954], [4.235, 9.874, 18.357], [7.875, 0.659, 19.68], [6.162, 8.126, 23.941], [4.397, 5.915, 19.786], [4.414, 6.976, 23.511], [9.392, 6.926, 19.345], [6.162, 2.876, 23.951], [6.109, 4.514, 20.34], [0.91, 3.187, 22.126], [9.661, 5.682, 23.89], [7.92, 8.436, 22.129], [9.853, 8.629, 18.422], [9.659, 4.306, 22.419], [9.661, 2.874, 23.947], [6.109, 9.816, 20.23], [9.702, 4.614, 20.294], [5.88, 8.618, 18.556], [2.661, 4.307, 22.419], [5.948, 8.616, 16.599], [2.668, 8.126, 23.94], [4.364, 0.747, 19.873], [9.668, 0.434, 23.898], [0.884, 5.82, 19.694], [2.645, 9.829, 20.338], [2.662, 2.875, 23.946], [2.667, 9.559, 22.415], [7.92, 0.46, 21.941], [4.415, 5.711, 21.934], [1.048, 7.351, 18.218], [0.912, 1.723, 23.518], [2.669, 0.435, 23.883], [7.313, 1.737, 18.031], [6.135, 1.837, 20.237], [7.773, 0.178, 15.083], [7.936, 5.609, 19.793], [6.164, 4.308, 22.421], [7.911, 3.183, 22.127], [0.911, 6.973, 23.518], [1.338, 1.941, 18.033], [4.42, 4.558, 18.289], [7.912, 5.71, 21.937], [2.622, 8.516, 18.82], [9.561, 8.394, 16.404], [2.664, 4.548, 20.296], [0.91, 0.464, 21.937], [9.576, 1.696, 19.688], [6.171, 9.559, 22.416], [7.727, 8.995, 15.859], [7.883, 9.468, 18.203], [9.541, 3.128, 17.344], [7.635, 8.711, 12.147], [0.491, 6.147, 15.794], [5.108, 0.818, 15.89], [2.98, 5.424, 11.524], [7.164, 0.958, 6.724], [7.467, 1.354, 12.687], [5.389, 5.812, 15.886], [4.388, 2.081, 18.243], [0.266, 0.442, 15.488], [7.004, 7.708, 14.404]]}, "structure_after_r2SCAN": {"cell_angstrom": [10.5, 10.5, 29.0], "elements": "O O Si O O O O Si O O O Si O O O Si O Si Si O O O O O O O Si O Si Si O O O Si O O Si O Si O Si O O O O Si O O Si O Si O O O O Si O O Si O O Si Si O O Si Si O Si Si O O O O Hf O O O O O O O O O Hf Hf O Hf Hf O O Hf O Hf O O O Hf O Hf Hf O O O O O O Hf Hf O O O Hf Hf O O Hf O Hf O O Hf O O O Hf O O O O Hf Hf O Hf O O O Hf O O O O Hf Hf O Rb O Rb Rb Rb Rb Rb Rb O Rb O", "tags": "100010011000011001001011001001101010111110011001111100111000010011110011221211122212221211122112112121212221221112121211222212211112221121112121111111111111", "positions_angstrom": [[6.446, 9.155, 9.668], [10.329, 9.98, 5.271], [3.38, 1.358, 5.974], [6.757, 5.049, 8.168], [0.715, 9.103, 9.676], [6.169, 8.656, 5.471], [4.841, 9.188, 7.653], [3.687, 9.354, 11.777], [7.774, 4.404, 12.686], [3.032, 5.545, 5.046], [8.821, 7.913, 5.347], [7.364, 7.682, 6.014], [7.902, 3.769, 6.199], [8.536, 7.662, 10.14], [1.27, 0.444, 11.279], [0.332, 0.782, 6.09], [10.494, 8.426, 7.379], [4.188, 2.12, 8.984], [10.331, 9.633, 8.469], [9.469, 2.91, 8.195], [9.11, 4.727, 10.344], [4.723, 3.605, 8.795], [4.608, 6.193, 9.428], [5.306, 0.905, 9.19], [10.488, 4.592, 6.491], [1.016, 7.548, 5.08], [10.074, 3.691, 9.552], [3.54, 8.05, 5.708], [9.413, 3.357, 6.635], [6.167, 7.766, 13.029], [-0.062, 4.288, 12.582], [0.295, 0.471, 7.693], [0.009, 2.595, 10.627], [10.304, 8.426, 5.749], [4.824, 8.604, 12.564], [1.853, 0.997, 5.654], [0.911, 9.394, 11.259], [6.103, 6.388, 12.208], [2.533, 1.418, 11.567], [6.259, 4.367, 10.644], [0.208, 2.67, 12.317], [9.912, 2.078, 5.767], [6.963, 6.157, 5.711], [5.085, 4.028, 13.051], [0.833, 4.581, 8.957], [3.625, 4.202, 5.812], [1.872, 6.428, 7.212], [2.206, 8.639, 11.919], [7.771, 8.529, 9.04], [3.88, 9.398, 10.154], [5.544, 4.963, 9.316], [9.847, 1.715, 13.17], [3.558, 1.579, 7.581], [3.666, 2.724, 5.123], [3.124, 2.034, 10.19], [5.061, 9.77, 9.156], [3.626, 0.424, 12.266], [4.324, 0.111, 5.507], [2.386, 6.914, 5.728], [5.187, 4.408, 6.18], [7.48, 7.823, 7.614], [8.794, 7.956, 11.738], [4.714, 9.126, 6.052], [2.556, 3.998, 7.036], [9.263, 6.545, 12.34], [9.101, 4.974, 11.978], [6.198, 4.752, 12.238], [1.885, 2.587, 12.457], [6.7, 4.818, 6.557], [1.29, 4.928, 7.447], [10.034, 8.984, 11.969], [8.743, 9.832, 8.748], [4.507, 5.627, 23.974], [-0.743, 8.381, 22.213], [1.041, 3.203, 18.76], [-0.751, 5.654, 22.022], [-0.588, 9.793, 18.416], [1.016, 1.833, 20.278], [2.597, 7.273, 18.315], [2.761, 8.383, 22.201], [2.759, 0.408, 22.016], [4.507, 0.377, 23.969], [8.019, 9.67, 20.315], [1.004, 5.629, 23.967], [8.01, 9.501, 22.51], [6.255, 1.664, 23.606], [5.821, 4.54, 18.207], [6.256, 6.913, 23.603], [-0.765, 0.777, 19.834], [1.026, 6.98, 20.287], [-0.367, 4.624, 18.205], [2.757, 1.666, 23.6], [2.756, 3.132, 22.211], [4.433, 3.114, 18.825], [4.696, 6.906, 19.638], [8.007, 8.066, 24.038], [2.617, 9.809, 18.381], [6.224, 0.602, 19.789], [4.505, 8.068, 24.025], [2.769, 5.858, 19.864], [2.757, 6.918, 23.595], [7.713, 6.846, 19.378], [4.505, 2.818, 24.034], [4.449, 4.468, 20.414], [-0.747, 3.129, 22.21], [8.004, 5.624, 23.974], [6.263, 8.378, 22.213], [8.258, 8.582, 18.593], [8.002, 4.248, 22.503], [8.003, 2.816, 24.031], [4.468, 9.735, 20.259], [8.056, 4.555, 20.366], [4.254, 8.556, 18.561], [1.003, 4.249, 22.503], [4.491, 8.503, 16.562], [1.01, 8.068, 24.024], [2.723, 0.667, 19.954], [8.01, 0.376, 23.982], [-0.758, 5.734, 19.803], [1.045, 9.786, 20.421], [1.004, 2.817, 24.03], [1.01, 9.5, 22.499], [6.262, 0.402, 22.025], [2.758, 5.653, 22.018], [-0.581, 7.291, 18.38], [-0.745, 1.664, 23.602], [1.011, 0.376, 23.967], [5.622, 1.64, 18.107], [4.489, 1.781, 20.339], [6.407, 0.206, 15.141], [6.29, 5.536, 19.887], [4.507, 4.249, 22.505], [6.253, 3.125, 22.21], [-0.746, 6.915, 23.602], [-0.287, 1.872, 18.104], [2.78, 4.5, 18.348], [6.254, 5.652, 22.021], [1.014, 8.444, 18.936], [8.172, 8.505, 16.551], [1.013, 4.498, 20.363], [-0.748, 0.406, 22.021], [7.929, 1.626, 19.749], [4.513, 9.501, 22.5], [6.342, 9.079, 16.063], [6.296, 9.426, 18.25], [7.884, 3.018, 17.426], [7.483, 8.58, 12.416], [-1.142, 6.121, 16.025], [3.688, 0.791, 16.052], [2.921, 5.391, 11.585], [7.153, 1.07, 7.085], [6.993, 1.467, 12.956], [4.22, 5.77, 16.173], [2.744, 2.009, 18.317], [-0.833, 0.349, 15.832], [6.264, 7.579, 14.577]]}, "run_times": ["melt and quench of 2 cells with the learned potential PET-MAD, 64 runs (156 atoms): 2,021 to 5,232 s each on 4 vCPUs (AMD EPYC, Intel Xeon).", "r²SCAN relaxation, 121 runs (156 atoms): 140 to 1,164 s each on 16 vCPUs (AMD EPYC, Intel Xeon).", "HSE06 single point, 4 runs (156 atoms): 389 to 1,005 s each on 16 vCPUs (AMD EPYC, Intel Xeon)."]}